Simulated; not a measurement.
{"material": "amorphous Al₀.₈Ga₀.₂O₁.₅ on Si", "family": "amorphous insulators on silicon, germanium and other cubic channels", "design": {"channel": "Si", "host": "Al", "guest": "Ga", "share": 0.2, "nitrogen": 0}, "what": "one cell of amorphous Al₀.₈Ga₀.₂O₁.₅", "formula": "Al40Ga10O75", "method": "Quenched from the melt with the learned potential PET-MAD, which also gave the vibrations, and relaxed with its cell in r²SCAN (our DFT code). The gap with vibrations is from one snapshot, so its difference from the gap at rest is noisy. A gap is at Γ. It passes over one filled level for every 20 anions, and up to as many empty ones that are spread over fewer than ten atoms. Our DFT code is version 0.2.0, and VASP is version 6.6.1, in our patched build r10. PET-MAD gives forces in two ways, as the gradient of its energy and by a quicker direct prediction, which needn't agree with it. This cell was quenched with the gradient, and the glasses in the method's own check against measurements with the direct forces. The optical permittivity is from r²SCAN in VASP.", "check_against_measurements": {"summary": "This method failed its check, against internal photoemission from one group on 12 channels and photoemission from seven groups on silicon. Between channels, a change in the insulator's conduction edge over the channel's valence edge was 0.68 eV off (root mean square), where 0.5 was allowed and predicting no change gives 0.70. A change of insulator was 0.69 eV off for electrons, against 0.64, and 0.87 for holes, against 0.92. Without silica, both were about twice as far off as predicting no change. Against internal photoemission, the conduction edges of insulators other than silica lay 0.5 eV too low on silicon, on average, and 0.5 eV too high on germanium. Barriers for holes were 0.7 eV too high on average, and Al₂O₃'s and HfO₂'s on silicon 0.9 to 2.3 eV too high. Nine of the alloy channels weren't compared, SiGe among them. The channel's gap, which the barrier for electrons subtracts, is unchecked, as are the density, the permittivity and the bonds.", "properties": {}}, "caveats": ["By our own rule, a cell is partly crystallised if its cations' strongest Bragg peak is over half a perfect crystal's. Glassy ones have 0.15 to 0.4 of it, and some lie between.", "The hybrid's gaps of these glasses can miss those of real films by about 2 eV either way. Silica's is 9.9 eV against a measured 8.9 (Afanas'ev and Stesmans, 2000)."], "quench_ps": 14.7, "partly_crystallised": false, "density_g_cm3": 3.477, "optical_permittivity_zz": 2.888, "gap_ev": {"r2scan": 3.702, "hse06": 4.823, "dielectric_dependent_pbe0": 6.542, "dielectric_dependent_pbe0_with_vibrations": 6.325}, "cations": {"Al": {"anions_around": 4.425, "median_bond_angstrom": 1.8}, "Ga": {"anions_around": 4.5, "median_bond_angstrom": 1.89}}, "largest_force_left_ev_angstrom": 0.026, "structure_from_learned_potential": {"lattice_angstrom": [[11.252, 0.0, 0.0], [0.0, 11.252, 0.0], [0.0, 0.0, 11.252]], "sites_fractional": [["O", 0.7058, 0.9522, 0.2861], ["O", 0.5391, 0.6444, 0.2509], ["Ga", 0.7994, 0.6577, 0.0082], ["O", 0.1637, 0.6285, 0.0196], ["Al", 0.9165, 0.7965, 0.2336], ["O", 0.2475, 0.3961, 0.9907], ["O", 0.8407, 0.3242, 0.8079], ["Al", 0.5515, 0.8357, 0.9114], ["Al", 0.165, 0.1742, 0.4629], ["O", 0.0547, 0.9097, 0.6266], ["O", 0.5702, 0.0224, 0.105], ["O", 0.3744, 0.6871, 0.4287], ["Al", 0.4403, 0.4338, 0.4457], ["Al", 0.9521, 0.4988, 0.2292], ["O", 0.7081, 0.8158, 0.9351], ["Al", 0.7478, 0.3794, 0.693], ["O", 0.0332, 0.7231, 0.7806], ["Ga", 0.499, 0.0638, 0.8345], ["O", 0.9968, 0.6622, 0.2322], ["Al", 0.9955, 0.0206, 0.724], ["O", 0.6643, 0.4413, 0.2486], ["O", 0.4312, 0.9055, 0.5326], ["O", 0.1766, 0.8476, 0.4161], ["Al", 0.9434, 0.2708, 0.3253], ["O", 0.4579, 0.1729, 0.6113], ["O", 0.6603, 0.1413, 0.9141], ["Al", 0.0952, 0.5457, 0.5926], ["O", 0.0832, 0.2901, 0.8542], ["O", 0.904, 0.3432, 0.1896], ["O", 0.2876, 0.0685, 0.4547], ["O", 0.6158, 0.4365, 0.7725], ["Al", 0.5268, 0.657, 0.0903], ["Al", 0.886, 0.6687, 0.7289], ["O", 0.4573, 0.9088, 0.2993], ["O", 0.6231, 0.8053, 0.4687], ["O", 0.8244, 0.6032, 0.8509], ["Al", 0.7843, 0.2344, 0.9208], ["Al", 0.0645, 0.1574, 0.9288], ["O", 0.6435, 0.5877, 0.0173], ["O", 0.6088, 0.0867, 0.4288], ["Al", 0.3844, 0.3152, 0.9619], ["O", 0.38, 0.606, 0.1121], ["Al", 0.8347, 0.1759, 0.5734], ["Ga", 0.7506, 0.1126, 0.3082], ["O", 0.3491, 0.0315, 0.7444], ["O", 0.0401, 0.084, 0.4588], ["Al", 0.8412, 0.8927, 0.9452], ["O", 0.9453, 0.599, 0.5944], ["Al", 0.1804, 0.4222, 0.3363], ["O", 0.7943, 0.7805, 0.652], ["Al", 0.3747, 0.0382, 0.589], ["O", 0.596, 0.9368, 0.7765], ["Al", 0.4785, 0.7556, 0.5235], ["Al", 0.938, 0.0688, 0.1141], ["O", 0.1796, 0.8732, 0.9761], ["O", 0.4453, 0.1722, 0.9417], ["O", 0.5511, 0.542, 0.4576], ["O", 0.5447, 0.8131, 0.0848], ["O", 0.9618, 0.166, 0.6771], ["O", 0.1115, 0.4731, 0.2075], ["O", 0.1795, 0.6811, 0.5891], ["Al", 0.2146, 0.6881, 0.4311], ["Al", 0.6111, 0.4653, 0.9253], ["O", 0.4144, 0.9378, 0.9399], ["O", 0.2672, 0.8087, 0.7663], ["O", 0.9095, 0.1255, 0.2514], ["Al", 0.6472, 0.5725, 0.3367], ["Ga", 0.0827, 0.741, 0.9375], ["O", 0.2806, 0.5602, 0.8275], ["O", 0.4601, 0.4534, 0.9556], ["O", 0.2355, 0.6801, 0.2702], ["Ga", 0.3057, 0.9352, 0.357], ["Ga", 0.5609, 0.5235, 0.6364], ["O", 0.7037, 0.3535, 0.9997], ["Al", 0.3816, 0.617, 0.2757], ["Al", 0.8548, 0.4971, 0.5048], ["Al", 0.3149, 0.5401, 0.9851], ["O", 0.468, 0.2775, 0.1202], ["O", 0.6923, 0.2487, 0.6177], ["O", 0.9124, 0.1632, 0.9773], ["O", 0.4681, 0.705, 0.8946], ["Ga", 0.0338, 0.9267, 0.4577], ["O", 0.1122, 0.2804, 0.3555], ["O", 0.9091, 0.8347, 0.3971], ["Al", 0.5742, 0.1696, 0.0517], ["Al", 0.7699, 0.3994, 0.135], ["O", 0.1, 0.4424, 0.7077], ["Al", 0.6876, 0.9004, 0.1352], ["Al", 0.1987, 0.4034, 0.8328], ["O", 0.8723, 0.9554, 0.8064], ["O", 0.5179, 0.3035, 0.406], ["O", 0.1538, 0.5296, 0.4478], ["Ga", 0.4336, 0.937, 0.1257], ["O", 0.6779, 0.2106, 0.1898], ["O", 0.0146, 0.9124, 0.182], ["O", 0.7249, 0.5072, 0.6011], ["O", 0.8926, 0.3643, 0.6003], ["O", 0.3415, 0.46, 0.3276], ["O", 0.7931, 0.0235, 0.5954], ["O", 0.4253, 0.4196, 0.599], ["O", 0.0963, 0.0931, 0.0688], ["Al", 0.2678, 0.9446, 0.8551], ["Al", 0.1352, 0.7902, 0.6844], ["Al", 0.3537, 0.2897, 0.654], ["O", 0.2793, 0.9588, 0.1872], ["Al", 0.1463, 0.9509, 0.1087], ["O", 0.7805, 0.6185, 0.4063], ["O", 0.7772, 0.7672, 0.1637], ["O", 0.2281, 0.262, 0.5713], ["O", 0.8212, 0.218, 0.4216], ["O", 0.8131, 0.9817, 0.0686], ["O", 0.9297, 0.4408, 0.3783], ["O", 0.9349, 0.7759, 0.9925], ["Al", 0.9851, 0.3201, 0.7278], ["Al", 0.5797, 0.2069, 0.5184], ["O", 0.8498, 0.5347, 0.1109], ["O", 0.1149, 0.0389, 0.8296], ["Al", 0.3688, 0.6805, 0.7789], ["Al", 0.7461, 0.9282, 0.7064], ["Al", 0.1348, 0.6227, 0.1714], ["Al", 0.5836, 0.9388, 0.3881], ["Ga", 0.7852, 0.7643, 0.4849], ["Ga", 0.5589, 0.3114, 0.2477], ["O", 0.4741, 0.6677, 0.6566], ["O", 0.325, 0.3124, 0.8017]]}, "structure_after_r2scan": {"lattice_angstrom": [[10.997, -0.043, 0.02], [-0.043, 11.446, 0.109], [0.02, 0.109, 11.295]], "sites_fractional": [["O", 0.7086, 0.9563, 0.2925], ["O", 0.5429, 0.648, 0.248], ["Ga", 0.8002, 0.6565, 0.9986], ["O", 0.1655, 0.6287, 0.0197], ["Al", 0.916, 0.7954, 0.2384], ["O", 0.2427, 0.3952, 0.9898], ["O", 0.8406, 0.3198, 0.8039], ["Al", 0.5534, 0.8363, 0.9109], ["Al", 0.1642, 0.1735, 0.4621], ["O", 0.0589, 0.9123, 0.6274], ["O", 0.5685, 0.0217, 0.1102], ["O", 0.3776, 0.6894, 0.4301], ["Al", 0.4413, 0.4306, 0.4451], ["Al", 0.9525, 0.5039, 0.23], ["O", 0.7125, 0.8032, 0.9235], ["Al", 0.7483, 0.3761, 0.6888], ["O", 0.0327, 0.722, 0.7797], ["Ga", 0.4988, 0.0664, 0.8424], ["O", 0.9991, 0.6648, 0.2344], ["Al", 0.9967, 0.0214, 0.7218], ["O", 0.6637, 0.4436, 0.2452], ["O", 0.4359, 0.9074, 0.5363], ["O", 0.1765, 0.8482, 0.4155], ["Al", 0.9425, 0.2736, 0.3205], ["O", 0.4558, 0.1741, 0.6109], ["O", 0.6502, 0.1496, 0.9177], ["Al", 0.0984, 0.5492, 0.5954], ["O", 0.085, 0.2855, 0.8491], ["O", 0.9036, 0.351, 0.1881], ["O", 0.2889, 0.0683, 0.4546], ["O", 0.6146, 0.4337, 0.7706], ["Al", 0.5275, 0.6594, 0.0871], ["Al", 0.8848, 0.6656, 0.7278], ["O", 0.4588, 0.9084, 0.3014], ["O", 0.6244, 0.8046, 0.4704], ["O", 0.8237, 0.5938, 0.8478], ["Al", 0.7814, 0.238, 0.9218], ["Al", 0.0644, 0.1551, 0.9253], ["O", 0.6432, 0.5847, 0.0167], ["O", 0.6065, 0.0869, 0.4319], ["Al", 0.3817, 0.3134, 0.9645], ["O", 0.3804, 0.6007, 0.1134], ["Al", 0.835, 0.1697, 0.5712], ["Ga", 0.7485, 0.1151, 0.3088], ["O", 0.3519, 0.0296, 0.7452], ["O", 0.0384, 0.0821, 0.4544], ["Al", 0.8413, 0.8882, 0.9455], ["O", 0.9457, 0.6009, 0.5941], ["Al", 0.1772, 0.4266, 0.3414], ["O", 0.7942, 0.7787, 0.6532], ["Al", 0.3771, 0.0379, 0.59], ["O", 0.5992, 0.9407, 0.7831], ["Al", 0.4778, 0.758, 0.5269], ["Al", 0.9343, 0.0682, 0.1118], ["O", 0.1775, 0.872, 0.9766], ["O", 0.4299, 0.166, 0.9506], ["O", 0.5515, 0.5386, 0.4535], ["O", 0.5485, 0.8145, 0.083], ["O", 0.9632, 0.1653, 0.6736], ["O", 0.1147, 0.4796, 0.2103], ["O", 0.1817, 0.6846, 0.5889], ["Al", 0.2153, 0.6917, 0.4302], ["Al", 0.613, 0.4668, 0.9217], ["O", 0.4152, 0.936, 0.9414], ["O", 0.2684, 0.8081, 0.7693], ["O", 0.9078, 0.1323, 0.2444], ["Al", 0.6495, 0.573, 0.3334], ["Ga", 0.0852, 0.7389, 0.9351], ["O", 0.2808, 0.5598, 0.8288], ["O", 0.4598, 0.4503, 0.9557], ["O", 0.2395, 0.6849, 0.2702], ["Ga", 0.3052, 0.9389, 0.3557], ["Ga", 0.5584, 0.5214, 0.6343], ["O", 0.7081, 0.3585, 0.9976], ["Al", 0.3853, 0.6179, 0.2784], ["Al", 0.8576, 0.4981, 0.5037], ["Al", 0.3145, 0.5363, 0.9866], ["O", 0.4621, 0.2791, 0.1203], ["O", 0.6939, 0.2459, 0.6156], ["O", 0.9095, 0.1634, 0.9765], ["O", 0.4683, 0.7064, 0.8982], ["Ga", 0.0335, 0.9276, 0.459], ["O", 0.1124, 0.2832, 0.3569], ["O", 0.9115, 0.8319, 0.4003], ["Al", 0.5643, 0.167, 0.0586], ["Al", 0.7714, 0.4099, 0.1293], ["O", 0.1028, 0.4433, 0.7074], ["Al", 0.6872, 0.9025, 0.1462], ["Al", 0.199, 0.403, 0.8327], ["O", 0.8746, 0.9534, 0.8073], ["O", 0.5171, 0.3026, 0.4041], ["O", 0.1539, 0.5341, 0.4498], ["Ga", 0.4318, 0.9323, 0.1247], ["O", 0.6705, 0.2089, 0.191], ["O", 0.0092, 0.9143, 0.1832], ["O", 0.7241, 0.5037, 0.5981], ["O", 0.8968, 0.3679, 0.5982], ["O", 0.3415, 0.4627, 0.3293], ["O", 0.7962, 0.0195, 0.5964], ["O", 0.4226, 0.4164, 0.5973], ["O", 0.0959, 0.0885, 0.0639], ["Al", 0.2678, 0.9435, 0.8552], ["Al", 0.1366, 0.7908, 0.6833], ["Al", 0.3509, 0.2869, 0.6555], ["O", 0.2771, 0.9581, 0.1869], ["Al", 0.1431, 0.9486, 0.107], ["O", 0.7831, 0.6192, 0.4059], ["O", 0.774, 0.7719, 0.1719], ["O", 0.2229, 0.2565, 0.5742], ["O", 0.8228, 0.2172, 0.4207], ["O", 0.8088, 0.9787, 0.0635], ["O", 0.9292, 0.4423, 0.3766], ["O", 0.9354, 0.7724, 0.9928], ["Al", 0.9879, 0.3175, 0.7227], ["Al", 0.5789, 0.2069, 0.5165], ["O", 0.8535, 0.5425, 0.109], ["O", 0.1164, 0.0391, 0.8285], ["Al", 0.3697, 0.6802, 0.7819], ["Al", 0.7476, 0.9239, 0.7079], ["Al", 0.1391, 0.6267, 0.1716], ["Al", 0.5833, 0.9402, 0.3952], ["Ga", 0.7862, 0.7597, 0.4868], ["Ga", 0.557, 0.3147, 0.2452], ["O", 0.4746, 0.6658, 0.6579], ["O", 0.3279, 0.3139, 0.8022]]}, "run_times": ["r²SCAN and HSE06 on the channel's crystal in our DFT code (8 atoms): 26 s on 16 vCPUs (Intel Xeon).", "melt and quench of the insulator on the channel with PET-MAD, 10 runs (239 atoms): 828 to 1,160 s each on 16 vCPUs (AMD EPYC, Intel Xeon).", "r²SCAN relaxation of the stack in our DFT code, 10 runs (239 atoms): 98 to 275 s each on 16 vCPUs (AMD EPYC, Intel Xeon).", "melt, quench and vibrations of the glass with PET-MAD, on its energy's gradient, 6 runs (125 atoms): 4,374 to 4,922 s each on 4 vCPUs (AMD EPYC).", "r²SCAN relaxation of the glass in our DFT code, 6 runs (125 atoms): 120 to 239 s each on 16 vCPUs (AMD EPYC, Intel Xeon).", "levels of the glass in our DFT code, once with HSE06 and twice with dielectric-dependent PBE0, 6 runs (125 atoms): 197 to 391 s each on 16 vCPUs (AMD EPYC, Intel Xeon)."]}